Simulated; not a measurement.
{"formula": "Ag3NpCl7", "space_group": "Cm", "property": "magnetic ordering temperature, exchange couplings and magnons", "method": {"name": "r²SCAN+U (U = 1 eV on Np) fit to collinear orders' energies, with a classical Monte Carlo", "program": "The DFT code and UppASD 6.0.2", "known_error": "Our tests had too few crystals with such spins to give its error."}, "notes": ["These values belong to the calculated collinear order, which may well not be the real one, and another order would have others.", "The couplings are from the energies of collinear orders, with the relaxed crystal held. 10 runs were made, in cells of up to 22 atoms. The k-meshes have 18 to 27 points.", "The Curie–Weiss temperature is much rougher than an ordering temperature, and can have the wrong sign where couplings compete.", "With the same couplings, quantum spins S would have mean-field and Curie–Weiss temperatures (S + 1)/S times as large as these classical ones.", "With a U the couplings and magnons may still be too strong. Classical spins order too low, which can hide that in the temperature.", "The remaining notes are on the crystal's structure and ground state.", "The ground state's moments on neptunium are the spins alone, without the orbital moments that spin–orbit coupling brings. The real moments on neptunium, and their order, may be quite different, or they may vanish.", "r²SCAN+U can choose the wrong magnetic order, or give one to a crystal that really has none."], "caution": "Some of these results are doubtful; see the notes after them.", "structure": {"cell": {"a": 12.519, "b": 7.622, "c": 9.079, "beta": 132.99}, "sites": [["Ag", "2a", 0, 0, 0], ["Ag", "4b", 0.0251, 0.2712, 0.6031], ["Np", "2a", 0.5193, 0, 0.1033], ["Cl", "2a", 0.4538, 0, 0.7616], ["Cl", "2a", 0.571, 0, 0.4464], ["Cl", "2a", 0.9712, 0, 0.6938], ["Cl", "4b", 0.2101, 0.2502, 0.2424], ["Cl", "4b", 0.3248, 0.2496, 0.9587]], "relaxed_in": "r²SCAN+U (U = 1 eV on Np)", "starting_structure": "a calculated one from the Alexandria database"}, "values": {"neel_temperature_K": null}, "ground_state": {"method": "r²SCAN+U", "program": "dft", "energy_above_hull_meV_per_atom": 46, "magnetic_order": "antiferromagnetic", "kind_of_order_is_decided_in_this_method": false}, "notes_on_the_results": {"notes": ["Because of the f moments of Np, none of the figures below is given as a value.", "They are fitted to E = −Σ J e·e over pairs of unit vectors, so a positive J favours parallel spins. There are 5 couplings, out to 9.2 Å, which take in those of longer bonds. They have as many terms as there are energies, so nothing tests the fit. The spins are Np 3.0 μB, by the orders' net moments. Spin–orbit coupling is left out, and the functional describes the f moments of Np badly, so what follows may be far from the truth.", "The chief couplings in meV, each with the first atom's number of such neighbours and how their spins lie: Np–Np −0.01 (4 at 7.33 Å, parallel), −0.03 (2 at 7.62 Å, parallel), −0.04 (4 at 7.66 Å, opposed), −0.07 (2 at 9.08 Å, opposed), −0.03 (2 at 9.17 Å, opposed).", "All of one atom's couplings add up to: Np +0.29 meV. In such a sum each counts as positive where it favours this order. In the model, parallel spins lie 0.37 meV per spin above this order, with the structure held.", "Cooled in UppASD, the model ends in a spiral or canted state, 0.01 meV per spin below this order. That gain is 4.0% of the cooled state's energy. In that state the Np–Np pairs at 7.62 Å that are parallel in this order have a mean cosine of 0.00, and the Np–Np pairs at 7.66 Å that are opposed in this order have a mean cosine of −0.71.", "In a classical Monte Carlo (UppASD) the cooled state orders at 0.74 K, against 1.2 K in mean field. That state isn't the collinear order that was calculated. The order's stiffness depends on distant couplings, which stand in for all longer ones, so the Monte Carlo's figure is rough. The Curie–Weiss temperature is −1.8 K for these classical spins.", "The remaining notes are on the crystal's structure and ground state.", "The crystal's relaxation moved far from the starting structure.", "The magnetic order is undecided, since the lowest states are too close to rank with confidence. The spins lie 7.3 Å or more apart and hardly couple, so they would be paramagnetic at all but the lowest temperatures.", "The gap depends on the order: in r²SCAN+U and on the same k-points, another state, with a net moment of 3.0 μB per formula unit, has a gap that is 0.09 eV narrower."]}, "run_times": {"this_property": ["r²SCAN+U single point, 10 runs (22 atoms, spin-polarised): from 33 s to 97 s (both of those: 18 k-points) on 16 vCPUs (Intel Xeon), summing to 9.0 min.", "UppASD, classical Heisenberg Monte Carlo temperature scan with the model's ground state (2 spins and 14 couplings per cell, supercells of some thousands of spins): 35 s on 16 vCPUs (AMD EPYC).", "Together these used 2.6 vCPU-hours."]}}